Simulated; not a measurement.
{"material": "amorphous Zr₅₁Si₂₈Ti₁₆P₅", "nominal_atomic_percent": {"P": 5.0, "Si": 28.0, "Ti": 16.0, "Zr": 51.0}, "how_its_cells_were_made": "The learned potential PET-MAD-S 1.6 cooled 6 melts of about 100 atoms (starting temperature 2500 to 2900 K) at 27 to 32 K/ps, with its pressure corrected to DFT's, to 45% of their starting temperature, and then to 300 K in a few ps. VASP, in r²SCAN at one k-point, without spin, then relaxed each glass's atoms and volume at 0 K. So fast a quench leaves more disorder than a real glass has, and the composition may really crystallise or unmix.", "cell": "Number 1 of 6. One cell's values scatter about the glass's.", "atoms_in_the_cell": {"P": 4, "Si": 28, "Ti": 16, "Zr": 51}, "structure": {"method": "A learned potential's quench, relaxed in r²SCAN by VASP.", "cubic_cell_side_angstrom": 12.376, "positions_angstrom": {"P": [[7.99, 4.29, 7.4], [11.87, 4.0, 7.08], [5.49, 6.78, 7.84], [11.37, 0.21, 7.93]], "Si": [[7.93, 9.54, 7.06], [4.26, 5.47, 0.22], [4.16, 3.4, 5.33], [8.81, 0.98, 6.0], [11.34, 10.03, 11.03], [11.81, 11.77, 3.88], [12.3, 9.52, 7.29], [10.67, 3.07, 10.6], [1.49, 6.31, 7.33], [11.79, 8.13, 12.36], [3.01, 9.32, 9.62], [6.41, 8.9, 11.77], [1.78, 7.66, 4.62], [7.22, 2.63, 2.68], [9.27, 0.08, 0.62], [2.49, 1.42, 5.11], [5.57, 7.02, 3.93], [3.74, 0.39, 0.65], [10.75, 6.45, 3.97], [2.67, 1.22, 8.77], [6.35, 11.89, 9.29], [9.51, 9.73, 3.53], [3.93, 8.74, 4.43], [1.47, 4.92, 1.81], [6.03, 3.46, 10.22], [10.45, 6.58, 9.43], [8.36, 5.63, 0.32], [6.23, 11.75, 3.33]], "Ti": [[4.42, 1.41, 6.88], [11.33, 1.14, 1.98], [9.75, 4.82, 5.71], [4.04, 11.42, 8.22], [1.92, 0.97, 11.26], [0.21, 4.9, 9.45], [3.22, 3.04, 0.91], [8.99, 7.71, 5.29], [0.28, 2.05, 8.97], [9.48, 2.66, 3.95], [8.84, 11.98, 8.35], [6.87, 5.86, 5.72], [4.74, 1.31, 10.56], [5.67, 8.61, 6.28], [2.14, 3.29, 3.52], [9.72, 7.68, 1.92]], "Zr": [[9.34, 2.86, 0.79], [6.51, 0.59, 0.85], [1.75, 10.03, 3.3], [8.1, 6.91, 8.05], [10.05, 9.35, 8.78], [11.11, 10.46, 1.44], [6.31, 3.73, 0.4], [2.52, 9.02, 6.88], [1.67, 0.56, 2.53], [9.07, 7.94, 11.33], [6.91, 2.85, 5.37], [3.75, 6.1, 5.75], [11.33, 6.97, 6.9], [10.12, 10.92, 6.06], [6.35, 7.1, 1.38], [1.54, 10.27, 12.35], [8.3, 5.18, 3.1], [7.77, 10.18, 1.44], [8.02, 1.44, 10.74], [3.25, 6.88, 2.42], [5.05, 4.53, 3.05], [3.26, 6.49, 9.18], [4.59, 1.52, 3.23], [0.46, 8.02, 9.66], [11.45, 4.02, 2.73], [11.96, 1.94, 5.26], [11.0, 5.57, 12.03], [5.92, 9.18, 9.08], [1.0, 11.21, 9.31], [1.06, 11.86, 6.27], [3.16, 3.65, 10.36], [4.5, 10.26, 1.84], [3.81, 8.12, 11.95], [4.62, 10.98, 11.22], [8.5, 4.57, 10.09], [6.98, 1.84, 8.16], [0.69, 5.25, 4.89], [3.97, 11.36, 5.03], [9.91, 2.51, 7.99], [6.06, 6.26, 10.6], [6.56, 11.75, 6.31], [6.95, 9.34, 4.08], [8.86, 0.1, 3.4], [0.35, 7.35, 2.27], [0.39, 3.07, 12.32], [8.36, 10.82, 10.97], [1.59, 6.12, 11.86], [5.24, 4.23, 7.82], [11.84, 9.0, 4.6], [11.14, 0.37, 10.99], [2.13, 3.55, 7.14]]}}, "density": {"method": "The volume that VASP's r²SCAN gave after the learned potential's quench.", "known_error": "Against 31 measured amorphous metals it was 3% high on average, and its root-mean-square error in a change was 9%.", "g_per_cm3": 5.54}, "resistivity": {"method": "Calculated by the Kubo–Greenwood formula, in r²SCAN without spin, by our plane-wave PAW DFT code, at 500 eV on a shifted 3×3×3 mesh. The formula's delta function is broadened to a half-width of 0.1 eV at 1/e of its height. The conductivity is averaged over the axes. The structure is VASP's relaxed one, with no thermal motion, so the temperature enters only by the Fermi function. Spin–orbit coupling, localisation beyond the cell, and a real sample's impurities, voids and surfaces are left out.", "known_error": "It narrowly missed our bar on 93 measured amorphous metals with under 40% of Mn, Fe and Co. It was about 10% low on average, and the root-mean-square error of the logarithm was 26% (32% among films), against 53% for one constant. By a split made afterwards, the 71 that are based on transition metals give 21% against 28%, with 83% of clearly different pairs in the right order, where our bar is 85%. All ten that measure over 300 µΩ cm came out at 0.4 to 0.7 of that. Only one of the 93 held nitrogen, and none was a boride or phosphide of an early transition metal.", "cautions": ["Some of these results are doubtful; see the notes after them."], "at_300_k_microohm_cm": 214.0, "at_other_broadenings_microohm_cm": {"0.05 eV": 241.0, "0.2 eV": 201.0, "0.4 eV": 192.0}, "notes_on_the_results": {"cautions": ["In this cell, the program found no broadening at which the conductivity is level at 300 K.", "The ten checked alloys that were calculated at over 200 µΩ cm came out at 0.5 to 1.4 of their measured values, and mostly too low."]}}, "density_of_states": {"method": "Our sums over the same levels, in r²SCAN without spin, by our plane-wave PAW DFT code, each broadened by exp(−x²/s²) with s = 0.15 eV, and counting both spins.", "known_error": "It wasn't checked against measurements. A measured Sommerfeld coefficient is larger than the bare one, by the electrons' coupling to vibrations and spins.", "at_the_fermi_level_per_ev_and_atom": 0.78}, "run_times": ["r²SCAN ground state and Kubo–Greenwood sums in our DFT code (99 atoms): 210 s on 16 vCPUs (AMD EPYC)."]}